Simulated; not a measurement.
{"property": "migration barrier of a dopant or an impurity", "host": "AlN", "host_structure": "wurtzite", "guest": "Zr", "defect": "interstitial Zr", "charge": 2, "unpaired_electrons": 0, "choice_of_charge": "A rough first look in r²SCAN tried the charges +4, +3 and +2. This one was taken as the lowest of those over part of the gap. It needn't be the stable one at a given Fermi level.", "definition": "The highest point of the lowest path that was found on which the guest can travel without end in at least one direction, counted from the defect's lowest form (a form is a relaxed local minimum), at a fixed charge and spin. As for diffusion in equilibrium, the path needn't pass through that form, though a guest that starts there has to get out of it first. The guest may take a host atom's site while that atom stays beside it (within 3.3 Å for the lowest form, unless the path has a lower one, and about 4.7 Å on the way, or 0.3 Å more in the larger cell). It leaves out the energy to form the defect, and any trapping at others.", "method": "Plane-wave PAW DFT in our DFT code, on the host's r²SCAN lattice, with the supercell fixed and all atoms free. Forms were relaxed from many starts and joined by climbing-image elastic bands, in r²SCAN at 420 eV, in 96 sites with one mean-value k-point. The search then went on from its low forms and hops in 300 sites with the Γ point. In all it took 175 relaxations and 162 bands in r²SCAN. r²SCAN's barrier is from single points on the deciding structures, at 520 eV with one mean-value k-point. HSE06's adds to each of those the change from r²SCAN to HSE06 in the 96-site cell, where both relaxed the forms and the bands. HSE06 had no search of its own. The barrier has no spin polarisation. Single points at 420 eV, with the searches' k-points, then tested the lowest form and the highest saddle against r²SCAN's triplet and, if that lay under 2.5 eV above, against a start with opposite spins. Warnings about magnetism can come from those. A charged cell has a uniform background, and no correction, which would nearly cancel in a barrier. There is no zero-point, thermal, spin–orbit or added dispersion term.", "known_errors": "Against measured barriers of interstitials, r²SCAN missed 13 in covalent semiconductors, mostly silicon, by 0.11 eV on average (at worst 0.75 too low); 5 of H, Li and He in TiO₂, SnO₂ and In₂O₃ by 0.42 eV on average (at worst 1.15 too low); and 10 loosely measured ones, most in nitrides, by 0.43 eV on average (at worst 1.15 too low). HSE06 did about as well. None was of a halogen or in HfO₂, ZrO₂ or Al₂O₃, and a measured barrier can include trapping or be along a harder direction. The search can miss a lower form or path. A second one, with other random starts and twice the effort, moved 3 of 97 barriers by over 0.1 eV. VASP, on the same structures, came within 0.02 eV of 18 r²SCAN barriers of closed-shell defects in hosts with a gap, on average, and 0.11 at worst.", "migration_barrier_eV": {"r2SCAN": 2.11, "HSE06": 2.06}, "r2SCAN_barrier_is_for_travel": "within the (0 0 1) plane", "directions": {"about": "These are r²SCAN's as relaxed, and those by extent count from form A. Directions and planes are in the conventional cell, and stand for their equivalents, which together may span more dimensions than one path does. All but the lowest had a lighter search, and so are upper bounds.", "r2SCAN_barriers_by_extent_of_travel_eV": {"within the (0 0 1) plane": 2.11, "in all three dimensions": 2.55}, "if_it_never_rests_on_a_host_site": {"r2SCAN_barrier_eV": 1.81, "from_a_form_whose_r2SCAN_energy_is_eV": 0.93, "which_is": "Zr between the sites. Nearest to the guest are 1 N at 1.97 Å, 4 N at 2.30 to 2.31 Å and 1 Al at 2.39 Å."}}, "path": {"about": "Structures and energies here are r²SCAN's as relaxed, before the final single points, and energies count from form A. A letter stands for all of a form's copies by symmetry, and a hop may be taken either way. Up to five of the lowest forms are listed, with those on the path. Other atoms than those named may lie well off their sites.", "forms": {"A": {"r2SCAN_energy_eV": 0.0, "is": "Zr 0.5 Å from a site of Al, with a displaced Al atom 2.5 Å from it. Nearest to the guest are 3 N at 2.06 to 2.10 Å, 2 N at 2.45 to 2.56 Å and 1 Al at 2.49 Å."}, "B": {"r2SCAN_energy_eV": 0.56, "is": "Zr on a site of Al, with a displaced Al atom 2.6 Å from it. Nearest to the guest are 4 N at 2.04 to 2.20 Å."}, "C": {"r2SCAN_energy_eV": 0.9, "is": "Zr on a site of Al, with a displaced Al atom 2.8 Å from it. Nearest to the guest are 4 N at 2.10 to 2.18 Å."}, "D": {"r2SCAN_energy_eV": 0.93, "is": "Zr between the sites. Nearest to the guest are 1 N at 1.97 Å, 4 N at 2.30 to 2.31 Å and 1 Al at 2.39 Å."}, "E": {"r2SCAN_energy_eV": 0.95, "is": "Zr 0.3 Å from a site of Al, with a displaced Al atom 3.1 Å from it. Nearest to the guest are 4 N at 2.06 to 2.20 Å."}, "F": {"r2SCAN_energy_eV": 1.13, "is": "Zr on a site of Al, with a displaced Al atom 2.5 Å from it. Nearest to the guest are 4 N at 2.05 to 2.18 Å and 1 Al at 2.55 Å."}, "G": {"r2SCAN_energy_eV": 1.16, "is": "Zr on a site of Al, with a displaced Al atom 3.8 Å from it. Nearest to the guest are 4 N at 1.99 to 2.11 Å."}, "H": {"r2SCAN_energy_eV": 1.24, "is": "Zr on a site of Al, with a displaced Al atom 3.8 Å from it. Nearest to the guest are 4 N at 2.04 to 2.18 Å."}, "I": {"r2SCAN_energy_eV": 1.33, "is": "Zr 0.5 Å from a site of Al, with a displaced Al atom 2.6 Å from it. Nearest to the guest are 2 N at 2.02 to 2.05 Å and 2 N at 2.39 Å."}}, "hops": [{"hop": 1, "between": ["A", "G"], "largest_moves": "Al by 2.9 Å and Zr by 0.4 Å", "r2SCAN_energies_along_it_eV": [0.0, 0.21, 0.55, 0.58, 1.03, 1.62, 1.89, 1.74, 1.56, 1.37, 1.16]}, {"hop": 2, "between": ["G", "H"], "largest_moves": "N by 1.2 Å", "r2SCAN_energies_along_it_eV": [1.16, 1.33, 1.6, 1.78, 1.88, 1.56, 1.49, 1.36, 1.24]}, {"hop": 3, "between": ["H", "F"], "largest_moves": "Al by 1.1 Å", "r2SCAN_energies_along_it_eV": [1.24, 1.28, 1.4, 1.47, 1.33, 1.13]}, {"hop": 4, "between": ["F", "I"], "largest_moves": "Al by 0.9 Å, Al by 0.7 Å and Zr by 0.5 Å", "r2SCAN_energies_along_it_eV": [1.13, 1.22, 1.26, 1.98, 1.33]}, {"hop": 5, "between": ["I", "D"], "largest_moves": "Al by 1.6 Å and Zr by 1.3 Å", "r2SCAN_energies_along_it_eV": [1.33, 1.64, 2.11, 1.84, 1.54, 1.19, 0.93], "is_the_highest": true, "its_moments_or_occupations_change_on_the_way": true}, {"hop": 6, "between": ["D", "D"], "largest_moves": "Zr by 0.8 Å, Al by 0.8 Å and Al by 0.8 Å", "r2SCAN_energies_along_it_eV": [0.93, 1.25, 1.39, 1.25, 1.18, 0.93]}], "a_sequence_of_hops_that_repeats": [1, 2, 3, 4, 5, 6, 5, 4, 3, 2, 1], "at_the_highest_saddle": "Nearest to the guest are 2 N at 2.03 to 2.06 Å, 1 N at 2.28 Å and 1 Al at 2.43 Å.", "in_HSE06": "Its value is from another path than this one, which comes close in r²SCAN."}, "r2SCAN_as_relaxed_by_sites_in_the_supercell_eV": {"96": 1.96, "300": 2.11, "96, for the larger cell's form and saddle": 1.99}, "structures": {"about": "The cells are the host's r²SCAN ones. The atoms are those within 4.5 Å of the guest, in Å from it, as r²SCAN relaxed them. The saddle needn't lie beside the lowest form.", "space_group": "P6_3mc (186)", "conventional_cell_ang": [[3.107, 0.0, 0.0], [-1.553, 2.69, 0.0], [0.0, 0.0, 4.978]], "supercell_ang": [[0.0, 0.0, 14.935], [15.533, 0.0, 0.0], [-7.767, 13.452, 0.0]], "lowest_form": ["Zr 0.00 0.00 0.00", "N 1.69 -1.14 -0.30", "N -0.15 2.04 -0.30", "N -1.82 -1.05 -0.14", "N -0.07 -0.04 -2.44", "Al 1.46 0.84 1.84", "N -0.02 -0.01 2.56", "Al -1.74 -1.00 -2.04", "Al 1.58 -1.03 -2.17", "Al -0.11 1.89 -2.16", "Al 3.09 -0.06 0.29", "Al 1.49 2.71 0.29", "Al 1.52 -2.82 0.47", "Al -1.69 2.73 0.47", "Al -1.67 -2.78 0.50", "Al -3.24 -0.05 0.50", "Al -1.64 -0.94 3.00", "N 3.09 1.79 -0.18", "N -0.08 -3.63 -0.10", "N -3.19 1.75 -0.10", "Al 1.47 -1.13 3.19", "Al -0.25 1.84 3.19", "N 2.97 0.00 2.45", "N 1.48 2.58 2.45", "N 1.48 -2.78 2.39", "N -1.66 2.67 2.39", "N -1.62 -2.73 2.40", "N -3.17 -0.03 2.40", "N 3.08 -0.03 -2.62", "N 1.51 2.69 -2.62", "Al 3.07 1.78 -2.08", "N -1.63 -2.77 -2.60", "N -3.21 -0.03 -2.60", "N 1.49 -2.81 -2.65", "N -1.69 2.69 -2.65", "Al -0.08 -3.65 -2.01", "Al -3.20 1.76 -2.01", "Al -0.08 -0.05 -4.45"], "highest_saddle": ["Zr 0.00 0.00 0.00", "N 0.59 0.30 1.92", "N -1.17 1.34 -1.03", "N 0.64 -1.84 -1.18", "Al 1.90 -0.43 -1.46", "Al -2.64 0.38 -0.34", "Al -0.97 -2.54 -0.44", "Al -1.03 1.26 2.30", "Al 0.64 -1.55 2.31", "N -0.90 -2.32 1.48", "N 2.37 1.31 -1.12", "N -2.44 -1.45 -0.94", "N -2.54 0.34 1.58", "Al -0.98 3.05 -0.35", "Al -0.96 1.23 -2.87", "Al 2.18 1.23 2.22", "Al 2.15 -2.58 -0.27", "N 0.71 0.23 -3.30", "N -0.95 2.99 1.56", "Al 0.54 -1.69 -3.09", "N 2.15 -2.40 1.58", "Al -2.50 -1.46 2.14", "Al 2.16 3.02 -0.38", "Al 3.83 0.44 -0.26", "N 3.55 -1.40 -1.02", "N 2.15 2.98 1.53", "Al 2.27 1.38 -3.04", "N 3.72 0.33 1.59", "N 0.60 3.90 -0.96", "Al -2.52 -1.48 -2.87", "N -2.49 0.30 -3.45", "N -1.04 -2.46 -3.51", "N -4.14 1.23 -0.96", "N -0.98 1.23 4.15", "N 0.61 -1.52 4.15", "Al 0.60 3.90 2.14", "N -0.97 -4.28 -0.98"]}, "warnings_in_any_run_including_those_set_aside": {"cutoff_below_recommended": "The cutoff of 420 eV is below the recommended 500 eV.", "changed_orbitals": "An atom's p, d or f electrons moved to other orbitals or atoms between two SCF runs.", "neb_electronic_states": "The barrier may be based on energies from two different electronic states.", "neb_end_point": "The last end point is at least 1.048 eV higher than another geometry on the same side of the energy maximum, so the barrier from this end point is underestimated.", "lost_moment": "An atom or the cell lost its initial magnetic moment."}, "run_times": ["a first look at one charge, with several r²SCAN relaxations side by side, in our DFT code (97 atoms): 228 s on 16 vCPUs (AMD EPYC).", "a stretch of the search, which is many r²SCAN relaxations and elastic bands, in our DFT code, 5 runs (97 to 301 atoms): 2,049 to 6,612 s each on 16 vCPUs (AMD EPYC).", "r²SCAN single point, in our DFT code, 2 runs (97 atoms): 12 s each on 16 vCPUs (AMD EPYC).", "r²SCAN single point, at the higher cutoff and on the finer mesh, in our DFT code, 5 runs (301 atoms): 32 to 109 s each on 16 vCPUs (AMD EPYC).", "relaxations in r²SCAN and then in HSE06, in our DFT code (97 atoms): 54 s on 16 vCPUs (AMD EPYC).", "elastic bands in r²SCAN and then in HSE06, with their ends' relaxations, in our DFT code, 4 runs (97 atoms): 176 to 1,680 s each on 16 vCPUs (AMD EPYC, Intel Xeon).", "HSE06 single point, in our DFT code (97 atoms): 39 s on 16 vCPUs (AMD EPYC).", "r²SCAN single points that test a closed shell against spin-polarised states, in our DFT code (301 atoms): 263 s on 16 vCPUs (AMD EPYC).", "r²SCAN and HSE06 single points that test a closed shell against spin-polarised states, in our DFT code, 2 runs (97 atoms): 305 to 392 s each on 16 vCPUs (AMD EPYC, Intel Xeon)."]}